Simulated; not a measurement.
{"formula": "Co2(AsO4)Cl", "space_group": "P2_1/m", "property": "band gap and magnetic moments under pressure", "method": {"name": "r²SCAN+U (U = 2.3 eV on Co), from cells of slightly less and more volume with the shape and atoms relaxed, at 0 K", "program": "dft", "known_error": "In our tests of r²SCAN on nine mostly stiff crystals without moments, the gap's dE/d ln V was on average 1.0 eV from the measured one and its dE/dP 7 meV per GPa, though a soft crystal's error per GPa can be many times that, and those tests say nothing of a magnet's slopes."}, "notes": ["The remaining notes are on the crystal's structure and ground state.", "In our tests on oxides, the gap in r²SCAN with a U missed measured ones by 0.5 eV on average, and was about as often too wide as too narrow.", "r²SCAN+U can choose the wrong magnetic order, or give one to a crystal that really has none."], "caution": "Some of these results are doubtful; see the notes after them.", "values": {"gap_slope_with_pressure_meV_per_GPa": null, "gap_slope_with_log_volume_eV": null, "least_direct_gap_slope_with_log_volume_eV": 1.87, "log_moment_slope_with_log_volume": 0.05, "hydrostatic_bulk_modulus_GPa": 82.4}, "structure": {"cell": {"a": 4.979, "b": 6.672, "c": 6.791, "beta": 90.77}, "sites": [["Co", "2a", 0, 0, 0], ["Co", "2e", 0.3485, 0.25, 0.2649], ["As", "2e", 0.4928, 0.25, 0.7622], ["O", "2e", 0.2451, 0.25, 0.9396], ["O", "2e", 0.33, 0.25, 0.5494], ["O", "4f", 0.3079, 0.5468, 0.1989], ["Cl", "2e", 0.8352, 0.25, 0.2424]], "relaxed_in": "r²SCAN+U (U = 2.3 eV on Co)", "starting_structure": "a measured one from the Crystallography Open Database"}, "ground_state": {"method": "r²SCAN+U", "program": "dft", "energy_above_hull_meV_per_atom": 0, "band_gap_eV": 3.4, "magnetic_order": "antiferromagnetic"}, "notes_on_the_results": {"notes": ["With 2% less and more volume (steps of 0.02 in ln V), and the shape and atoms relaxed, in the same magnetic order, the pressure changes by +1.70 and −1.60 GPa, which is a bulk modulus of 82.4 GPa. Each 1% of volume changes a by 0.43%, b by 0.18% and c by 0.40%, and the angles too.", "The r²SCAN+U gap changes by −41 meV when squeezed and by +31 meV when stretched. Those make no single slope, as the top of the valence bands moves to another k-point when stretched. The squeezed side alone gives a dE/d ln V of 2.03 eV and the stretched side 1.55, and neither counts as a result.", "The least direct gap changes by −41 meV when squeezed and by +34 meV when stretched, so its dE/d ln V is 1.87 eV and its dE/dP is −22.7 meV per GPa.", "The integral of the spin density's size, which is 0.73 μB per atom, changes by −0.11% when squeezed and by +0.11% when stretched, so d ln m/d ln V is 0.05."]}, "run_times": {"this_property": ["r²SCAN+U relaxation in a fixed cell, 9 runs (32 atoms, 90 k-points, spin-polarised): from 99 s (3 steps) to 2.7 min (5 steps) on 16 vCPUs (AMD EPYC), summing to 19 min.", "r²SCAN+U single point with band energies, 3 runs (32 atoms, 90 k-points, bands at 38 k-points, spin-polarised): 45 to 47 s each on 16 vCPUs (AMD EPYC), summing to 2.3 min.", "Together these used 5.8 vCPU-hours."]}}